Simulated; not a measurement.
{"formula": "CuSiO3·H2O", "space_group": "R-3", "property": "relaxed structure and ground state", "method": {"name": "PBE0", "program": "dft", "in_general": "The crystal is relaxed with density functional theory in a plane-wave PAW code, using PBE0, a hybrid functional with a quarter of exact exchange, with spin. DFT starts from a learned potential's guess (PET-MAD or PET-OMat) where that lies near the starting structure, and from the starting structure too where the guess goes far. A few collinear magnetic orders are tried wherever a moment survives, and the relaxation keeps the starting symmetry unless such an order lowers it. All this is at 0 K, for perfectly ordered crystals, without zero-point energy, spin–orbit coupling, a Hubbard U or long-range dispersion forces. Here r²SCAN relaxes each crystal first and searches its magnetic orders. PBE0 then relaxes it again on a coarser k-mesh, and its energy is corrected to the usual mesh by the change that r²SCAN shows between the two. In HSE06, where we tested it, that leaves an error of about 2 meV per atom in an insulator, and up to 20 in a metal. Where both functionals give a crystal no moments and a gap of over 0.15 eV, and r²SCAN shows that the coarser mesh displaces its structure, that is corrected in the same way."}, "values": {"volume_Å3_per_atom": 9.98, "density_g_per_cm3": 3.28, "formation_energy_eV_per_atom": -1.678, "band_gap_eV": 5.11, "least_direct_gap_eV": 5.13, "magnetic_order": "antiferromagnetic", "net_spin_moment_μB_per_formula_unit": 0.0, "largest_atomic_spin_moment_μB": 0.78}, "structure": {"cell": {"a": 14.62, "c": 7.766}, "sites": [["Cu", "18f", 0.0036, 0.4066, 0.436], ["H", "18f", 0.0294, 0.1513, 0.9542], ["H", "18f", 0.0596, 0.8872, 0.1917], ["Si", "18f", 0.0407, 0.8241, 0.5416], ["O", "18f", 0.017, 0.7189, 0.4371], ["O", "18f", 0.0419, 0.8624, 0.0738], ["O", "18f", 0.0656, 0.5591, 0.3814], ["O", "18f", 0.0719, 0.1802, 0.4169]], "relaxed_in": "PBE0", "starting_structure": "a measured one from the Crystallography Open Database", "before_relaxation": {"space_group": "R-3", "cell": {"a": 14.566, "c": 7.778}, "sites": [["Cu", "18f", 0.0039, 0.4065, 0.437], ["H", "18f", 0.04, 0.146, 0.941], ["H", "18f", 0.053, 0.891, 0.18], ["Si", "18f", 0.0418, 0.8244, 0.5413], ["O", "18f", 0.0188, 0.7193, 0.4359], ["O", "18f", 0.0398, 0.8578, 0.0785], ["O", "18f", 0.0656, 0.5588, 0.3806], ["O", "18f", 0.0715, 0.1809, 0.4173]]}}, "measured": ["Measured at an unlisted temperature: a = 14.566 Å and c = 7.778 Å (Ribbe et al., American Mineralogist 62, 807, 1977; COD 9000576). The relaxed volume is 0.6% larger. In the measured cell, the relaxed fractional coordinates put every atom but H within 0.07 Å of its measured place, and every H within 0.23 Å. A measured place of H is often rough, above all where it was found with X-rays, which hardly see H and put it too near the atom that it is bonded to."], "notes_on_the_results": {"notes": ["Relaxed CuSiO₃·H₂O: space group R-3, 48 atoms in the primitive cell, 9.98 Å³ per atom, 3.28 g/cm³", "Neighbours: Cu has 5 O (4 at 1.94 to 1.99 and 1 at 2.51 Å) [1 more O at 2.73 Å]. H1 has 1 O at 0.98 Å, and faces 1 O at 1.70 Å (O–H···O 159°). H2 has 1 O at 0.97 Å, and faces 1 O at 1.87 Å (O–H···O 171°). Si has 4 O (1 at 1.61, 1 at 1.62 and 2 at 1.65 Å) [SiO₄ tetrahedron, angles 106 to 112°]. O1 and O3 have 1 Si at 1.61 to 1.62 Å and 2 Cu at 1.94 to 1.99 Å. O2 has 2 H at 0.97 and 0.98 Å (110° apart) and 1 Cu at 2.51 Å. O4 has 2 Si at 1.65 Å (130° apart). The shortest Cu–Cu distance is 2.96 Å, Si–Si 2.99 Å and Cu–Si 3.11 Å.", "DFT ends in this structure both from the starting structure and from a learned potential's guess. Those two relaxations were in r²SCAN, from whose result PBE0 went on.", "Formation energy: −1.678 eV per atom, from fcc Cu (space group Fm-3m), H₂ molecules, Si (space group Fd-3m) and O₂ molecules.", "Magnetism: undecided, since the lowest states are too close to rank with confidence. One has a net moment of 0.3 μB per formula unit, and the results here are for another, which is antiferromagnetic, with no net moment. That doubt is from r²SCAN's search. Spins are opposed in all of the Cu–Cu pairs at 2.96 Å and in 2/3 at 3.16 Å. The spins form alternating (110) layers, 1.4 to 2.8 Å apart. The moments within atomic spheres, whose radii are about 0.4 of each atom's shortest bond and so grow with it, are Cu ±0.78; O1 ±0.09 and 0.00 μB. r²SCAN searched the magnetic orders from nine collinear starts, and its best with opposed spins was then relaxed in PBE0, as were parallel spins. In PBE0 it lies 1.0 meV per Cu below them. In r²SCAN itself, the best order with opposed spins lies 6.8 meV per Cu below parallel spins.", "r²SCAN had relaxed the crystal to 9.91 Å³ per atom.", "Band gap (PBE0): 5.11 eV, indirect, from a point near k = (0.33, 0, 0.33) to the zone-boundary point k = (0.5, 0.5, 0). The least direct gap is 5.13 eV, at a point near k = (0.33, 0, 0.33). On this structure r²SCAN's gap is 1.75 eV, from the zone-boundary point k = (0.5, 0, 0.5) to the zone-boundary point k = (0.5, 0.5, 0), and its least direct gap is 1.78 eV. Here k is in the reciprocal axes of the conventional cell."]}, "run_times": {"this_calculation": ["The learned potential PET-MAD, first guess at the structure, which DFT may not use (48 atoms): 19 s on 4 vCPUs (Intel Xeon).", "r²SCAN single point, 12 runs (48 atoms, spin-polarised): from 6 s (3×3×3 k-mesh, light settings) to 67 s (96 k-points) on 16 vCPUs, summing to 5.0 min.", "r²SCAN single point, 3 runs (48 atoms): from 17 s (3×3×3 k-mesh, light settings) to 33 s (5 k-points, spin-polarised) on 4 vCPUs (Intel Xeon), summing to 68 s.", "r²SCAN relaxation, 9 runs (48 atoms, spin-polarised): from 21 s (3×3×3 k-mesh, 7 steps) to 94 s (3×3×3 k-mesh, 6 steps) on 16 vCPUs, summing to 8.2 min.", "PBE0 single point, 2 runs (48 atoms, 5 k-points, spin-polarised): 35 to 75 s each on 16 vCPUs.", "PBEsol+U single point, 4 runs (48 atoms, spin-polarised): from 11 s (5 k-points) to 36 s (8 k-points) on 4 vCPUs (Intel Xeon), summing to 85 s.", "PBEsol+U search for the lowest filling of the orbitals, 2 runs (48 atoms, spin-polarised, light settings): 79 s (8 k-points) and 2.7 min (5 k-points) on 4 vCPUs (Intel Xeon).", "PBE0 single point, 2 runs (48 atoms, 5 k-points, spin-polarised): 2.1 to 5.9 min each on 16 vCPUs.", "PBE0 relaxation, 2 runs (48 atoms, 5 k-points, spin-polarised, 7 steps): 2.6 to 2.7 min each on 16 vCPUs.", "r²SCAN single point with band energies, 2 runs (48 atoms, 96 k-points, spin-polarised): 2.4 min (bands at 68 k-points) and 3.3 min (bands at 131 k-points) on 16 vCPUs (AMD EPYC).", "PBE0 single point with band energies (48 atoms, 3×3×3 k-mesh, bands at 3 k-points, spin-polarised): 2.6 min on 32 vCPUs (AMD EPYC).", "Together these used 11 vCPU-hours."]}}